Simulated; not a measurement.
{"formula": "AlN", "space_group": "P6_3mc", "property": "the elastic constants, and the bulk, shear and Young's moduli", "method": {"name": "small strains, starting from the crystal as relaxed in r²SCAN+D4", "program": "our DFT code", "run_in": "r²SCAN+D4", "as_run": ["Our DFT code strained the relaxed crystal, in r²SCAN+D4."], "in_general": "The cell is strained slightly along each independent direction, its atoms are relaxed, and the elastic constants are read from the stresses, in the ground state's own method and magnetic order. The moduli are Hill's means for a dense polycrystal at 0 K. They say how a perfect crystal gives at first, and nothing of when it yields or breaks. Our DFT code, VASP or ABINIT gives the forces and stresses, and our own scripts fit the constants to them. Outside our DFT code they also relax the atoms, and they correct VASP's stress for its cutoff."}, "notes": ["Our DFT code strained the relaxed crystal, in r²SCAN+D4."], "structure": {"cell": {"a": 3.099, "c": 4.963}, "sites": [["Al", "2b", "1/3", "2/3", 0], ["N", "2b", "1/3", "2/3", 0.3818]], "relaxed_in": "r²SCAN+D4", "starting_structure": "a measured one from the Crystallography Open Database"}, "values": {"bulk_modulus_in_GPa": 213, "shear_modulus_in_GPa": 133, "Young's_modulus_in_GPa": 331}, "notes_on_the_results": {"notes": ["Elastic constants in GPa (atoms relaxed under strains of about 1%, x along a and y in the plane of a and b): C₁₁ = 413, C₁₂ = 141, C₁₃ = 108, C₃₃ = 386, C₄₄ = 124.", "A polycrystal, by Hill's mean: bulk modulus 213 GPa, shear modulus 133 GPa, Young's modulus 331 GPa, Poisson's ratio 0.24.", "A scan of these strained cells with the program dftd4 found no sharp step in D4."]}, "run_times": {"this_calculation": ["Our DFT code, r²SCAN+D4 relaxation in a fixed cell for the elastic constants, 5 runs (4 atoms, 600 k-points): from 5 s (3 steps) to 57 s (4 steps) on 4 vCPUs (Intel Xeon), summing to 88 s.", "dftd4, D4 dispersion coefficients under strain (4 atoms): 2 s on 4 vCPUs (Intel Xeon).", "Together these used 6.0 vCPU-minutes."]}}